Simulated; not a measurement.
{"formula": "ScZrZn", "space_group": "Cmcm", "property": "electric field gradients and quadrupole couplings", "method": {"name": "r²SCAN", "program": "dft", "known_error": "In our tests on 74 crystals, 83 quadrupole couplings of various elements lay typically 10% from the measured ones, and within 25% four times in five, though small ones can be far off."}, "notes": ["The gradients are for atoms at rest. Vzz is the tensor's principal value of largest size. A coupling is the size of eQVzz/h, for the isotope's tabulated quadrupole moment Q (Stone, IAEA, INDC(NDS)-0833, 2021)."], "caution": "Some of these results are doubtful; see the notes after them.", "structure": {"cell": {"a": 3.237, "b": 17.255, "c": 4.387}, "sites": [["Sc", "4c", 0, 0.1024, 0.25], ["Zr", "4c", 0, 0.289, 0.25], ["Zn", "4c", 0, 0.459, 0.25]], "relaxed_in": "r²SCAN", "starting_structure": "a calculated one from the Alexandria database"}, "values": {"sites": {"Sc": {"Vzz_1e21_V_per_m2": -0.62, "asymmetry": 0.44, "Vzz_axis": "along a (towards a neighbouring Sc)", "isotope": "45Sc", "quadrupole_coupling_size_MHz": 3.29, "highest_NQR_line_MHz": 0.692}, "Zr": {"Vzz_1e21_V_per_m2": -2.91, "asymmetry": 0.0, "isotope": "91Zr", "quadrupole_coupling_size_MHz": 12.4, "highest_NQR_line_MHz": 3.71}, "Zn": {"Vzz_1e21_V_per_m2": 7.49, "asymmetry": 0.02, "isotope": "67Zn", "quadrupole_coupling_size_MHz": 22.1, "highest_NQR_line_MHz": 6.63}}}, "ground_state": {"method": "r²SCAN", "program": "dft", "energy_above_hull_meV_per_atom": 70, "magnetic_order": "none"}, "notes_on_the_results": {"notes": ["At Zr and Zn, a coarser mesh of k-points may change the gradient by up to a quarter, or by 0.04 × 10²¹ V/m² where it is small."]}, "run_times": {"this_property": ["r²SCAN single point with electric field gradients, 2 runs (6 atoms): 12 s (1,620 k-points) and 26 s (3,250 k-points) on 16 vCPUs (Intel Xeon)."]}}